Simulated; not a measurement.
{"formula": "Ti4ZnSn", "space_group": "C2/m", "property": "magnetic moments under pressure", "method": {"name": "r²SCAN, from cells of slightly less and more volume with the shape and atoms relaxed, at 0 K", "program": "dft", "known_error": "In our tests of r²SCAN on three strongly magnetic metals, the net moment's fall with pressure was within 12% of the measured one in two of them, but three times too small in YFe₂, and in 29 crystals whose d ln m/d ln V was 1 or more, another meta-GGA found no magnetic order in half, and typically differed by a factor of two in the rest."}, "notes": ["The values leave out spin–orbit coupling."], "caution": "The crystal's structure or ground state is in some doubt; see the notes after the results.", "structure": {"cell": {"a": 9.932, "b": 3.508, "c": 6.224, "beta": 107.67}, "sites": [["Ti", "4i", 0.3278, 0, 0.6795], ["Ti", "4i", 0.3359, 0, 0.1523], ["Zn", "2a", 0, 0, 0], ["Sn", "2c", 0, 0, 0.5]], "relaxed_in": "r²SCAN", "starting_structure": "a calculated one from the Alexandria database"}, "values": {"log_moment_slope_with_log_volume": 10.5, "hydrostatic_bulk_modulus_GPa": 113}, "ground_state": {"method": "r²SCAN", "program": "dft", "energy_above_hull_meV_per_atom": 62, "magnetic_order": "antiferromagnetic", "kind_of_order_is_decided_in_this_method": false}, "notes_on_the_results": {"notes": ["With 2% less and more volume (steps of 0.02 in ln V), and the shape and atoms relaxed, in the same magnetic order, the pressure changes by +2.37 and −2.14 GPa, which is a bulk modulus of 113 GPa. Each 1% of volume changes a by 0.33%, b by 0.31% and c by 0.33%, and the angles too.", "The integral of the spin density's size, which is 0.27 μB per atom, changes by −21.00% when squeezed and by +21.02% when stretched, so d ln m/d ln V is 10.50.", "The remaining notes are on the crystal's structure and ground state.", "The magnetic order is undecided, since the lowest states are too close to rank with confidence. Only some starts reach its moments, and DFT often gives such a metal moments that the real one lacks, so this one's may not be real."]}, "run_times": {"this_property": ["r²SCAN relaxation in a fixed cell, 7 runs (6 atoms, 972 k-points, spin-polarised): from 27 s (2 steps) to 81 s (4 steps) on 16 vCPUs, summing to 6.8 min."]}}